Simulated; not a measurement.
{"formula": "ZnH4C4O4", "space_group": "C2", "property": "Pockels effect", "method": {"name": "r²SCAN perturbation theory for χ⁽²⁾, the Raman tensors, the Born charges and the vibrations at Γ, in a clamped cell at 0 K and at low optical frequency", "program": "The DFT code, with our own scripts for combining those by Veithen, Gonze and Ghosez's formula", "known_error": "In our tests on ten bulk crystals with gaps over 1.5 eV in r²SCAN, a main entry was typically 16% from the measured one and 0.6 to 1.3 times it, but three or four times off against films of AlN and GaN, and other entries were rougher."}, "notes": ["r is in Voigt's notation, with x along a, y along b and z normal to both. Symmetry gives the entries that aren't listed, and all change sign in the inverted crystal.", "Each largest value is over all polarisations of the light and directions of the field. The field's sense, which isn't given, is the one that makes r positive, and its parts' signs follow that.", "A field E changes the refractive index n by −n³rE/2.", "The groups that contain hydrogen are held in one orientation here. In a real crystal such groups often turn or are disordered, which can average their share of the effect away.", "The electrons' and the ions' parts are given for the six largest entries only.", "r²SCAN can make the gap of an oxide of Zn far too narrow and the electrons' response too large, as in our tests it made ZnO's d₃₃ three times what Zu et al. (arXiv:2304.14532) measured.", "The remaining notes are on the crystal's structure and ground state.", "The gap in r²SCAN is typically 20 to 30% too narrow, by our tests."], "structure": {"cell": {"a": 7.554, "b": 6.092, "c": 6.262, "beta": 108.68}, "sites": [["Zn", "2a", 0, 0, 0], ["H", "4c", 0.1202, 0.3458, 0.683], ["H", "4c", 0.2057, 0.5069, 0.5085], ["C", "4c", 0.0963, 0.4992, 0.5873], ["C", "4c", 0.1301, 0.681, 0.759], ["O", "4c", 0.0042, 0.808, 0.2503], ["O", "4c", 0.2116, 0.2015, 0.0916]], "relaxed_in": "r²SCAN", "starting_structure": "a measured one from the Crystallography Open Database"}, "values": {"largest_r_pm_per_V": 2.67, "largest_n3r_pm_per_V": 9.84, "largest_n3r_over_the_permittivity_along_the_field_pm_per_V": 2.42, "of_the_largest_r": {"light_polarised": "at θ = 46° from z and φ = 97° from x", "field": "at θ = 59° from z and φ = 152° from x", "electrons_part_pm_per_V": 0.48, "ions_part_pm_per_V": 2.19, "clamped_permittivity_along_the_field": 4.25, "vibrations_that_give_most": [{"frequency_cm-1": 84, "part_pm_per_V": 1.38, "kinetic_energy": "84% on O and 11% on C"}, {"frequency_cm-1": 146, "part_pm_per_V": 0.56, "kinetic_energy": "73% on O and 14% on Zn"}]}, "of_the_largest_n3r_over_the_permittivity": {"light_polarised": "at θ = 47° from z and φ = 94° from x", "field": "at θ = 51° from z and φ = 134° from x", "refractive_index": 1.544, "r_pm_per_V": 2.54, "electrons_part_pm_per_V": 0.6, "ions_part_pm_per_V": 1.94, "clamped_permittivity_along_the_field": 3.86, "vibrations_that_give_most": [{"frequency_cm-1": 84, "part_pm_per_V": 1.19, "kinetic_energy": "84% on O and 11% on C"}, {"frequency_cm-1": 146, "part_pm_per_V": 0.44, "kinetic_energy": "73% on O and 14% on Zn"}]}, "r_pm_per_V": {"r41": -2.05, "r43": 1.29, "r22": 1.24, "r32": 0.9, "r63": -0.64, "r12": -0.42, "r52": -0.21, "r61": -0.1}, "electrons_parts_pm_per_V": {"r41": -0.13, "r43": 0.48, "r22": 0.35, "r32": 0.49, "r63": -0.2, "r12": -0.49}, "ions_parts_pm_per_V": {"r41": -1.92, "r43": 0.81, "r22": 0.89, "r32": 0.42, "r63": -0.44, "r12": 0.06}, "refractive_indices_for_light_polarised": {"at θ = 36° from z and φ = 180° from x": 1.51, "along b": 1.545, "at θ = 54° from z and φ = 0° from x": 1.638}}, "ground_state": {"method": "r²SCAN", "program": "dft", "energy_above_hull_meV_per_atom": 102, "magnetic_order": "none"}, "notes_on_the_results": {"notes": ["The electrons' response keeps r²SCAN's own gap, which is about 5.6 eV on its k-mesh, though a mesh can miss the band edges. The cell is clamped, as above its acoustic resonances, so the part that a piezoelectric strain adds is left out.", "An assumed error of 0.06 eV/Å² in the force constants could change the largest r by about 0.35 pm/V.", "The product n³r is largest for about the same light and field as r.", "An assumed error of 0.06 eV/Å² in the force constants could change the r in the largest n³r over the permittivity by about 0.32 pm/V."]}, "run_times": {"this_property": ["r²SCAN DFPT Raman tensors and χ⁽²⁾ with their ground state (13 atoms, 48 k-points, further k-points of its own for the field's response): 25 s on 16 vCPUs (Intel Xeon).", "r²SCAN DFPT Γ-point phonons, permittivity and Born charges with their ground state (13 atoms, 75 k-points, further k-points of its own for the field's response): 31 s on 16 vCPUs (Intel Xeon).", "Together these used 15 vCPU-minutes."]}}